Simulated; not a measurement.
{"formula": "CaYPd5P2", "space_group": "P4/mmm", "property": "relaxed structure and formation energy", "method": {"name": "r²SCAN", "program": "dft", "known_error": "On compounds other than oxides and halides in our tests, it missed measured formation enthalpies by 0.06 eV per atom and volumes by 1.6% on average. Its competing phases and elements may have used any of our builds. Put on one zero, their energies agreed within 0.13 meV per atom in nine of ten, but about one magnetic run in fifty ended in another state."}, "notes": ["A learned potential took the relaxation's first steps, and DFT finished it. No distortion of lower symmetry was looked for, except any that an order of spins or orbitals brings, so the crystal may be unstable against one.", "The hull is built from a list of measured and predicted phases of these elements, in the same method. Most of those were relaxed by a learned potential and then loosely by DFT, which in a few left the potential's cell as it was.", "In our tests the cohesive energies of 22 transition metals missed by 0.4 eV per atom on average, and a compound carries its elements' errors in proportion.", "The states at the Fermi level are averaged over about 0.1 eV.", "A label such as Pd1 counts that element's sites, in the structure's order.", "Our list of phases has no other structure of this formula, so none was compared."], "values": {"formation_energy_eV_per_atom": -0.916, "energy_above_hull_meV_per_atom": 60, "cohesive_energy_eV_per_atom": 4.64, "band_gap_eV": 0.0, "states_at_fermi_level_per_eV_per_atom": 0.19, "unenhanced_sommerfeld_coefficient_mJ_per_K2_per_mol_of_atoms": 0.44, "density_g_per_cm3": 8.0, "volume_Å3_per_atom": 16.68, "magnetic_order": "none", "dimensions_of_bonding": 3, "is_polar": false, "nearest_neighbours_Å": {"P–P": 2.22, "Pd–P": 2.38, "Ca–Pd": 2.93, "Y–Pd": 3.07}, "neighbours": {"Ca": "12 Pd (4 at 2.93 and 8 at 2.95 Å) [cuboctahedron]", "Y": "8 Pd at 3.07 Å and 8 P at 3.14 Å", "Pd1": "4 Ca at 2.93 Å and 8 Pd at 2.95 Å", "Pd2": "2 P at 2.38 Å (122° apart), 6 Pd (4 at 2.93 and 2 at 2.95 Å), 2 Ca at 2.95 Å and 2 Y at 3.07 Å", "P": "1 P at 2.22 Å, 4 Pd at 2.38 Å and 4 Y at 3.14 Å"}, "lowest_mixture_of_other_formulas": [{"formula": "CaPd3P", "space_group": "Aea2", "share_of_atoms": 0.468, "formation_energy_eV_per_atom": -0.852, "structure_is_from": "OQMD"}, {"formula": "YPdP", "space_group": "P6_3/mmc", "share_of_atoms": 0.263, "formation_energy_eV_per_atom": -1.387, "structure_is_by_analogy": true}, {"formula": "Ca3Pd20P6", "space_group": "Fm-3m", "share_of_atoms": 0.17, "formation_energy_eV_per_atom": -0.703, "structure_is_from": "Alexandria"}, {"formula": "Y4Pd12P", "space_group": "Im-3m", "share_of_atoms": 0.099, "formation_energy_eV_per_atom": -0.929, "structure_is_from": "Alexandria"}], "energy_above_that_mixture_meV_per_atom": 60}, "structure": {"cell": {"a": 4.15, "c": 8.719}, "sites": [["Ca", "1a", 0, 0, 0], ["Y", "1b", 0, 0, 0.5], ["Pd", "1c", 0.5, 0.5, 0], ["Pd", "4i", 0, 0.5, 0.2398], ["P", "2h", 0.5, 0.5, 0.3725]], "relaxed_in": "r²SCAN", "before_relaxation": {"source": "a calculated one from the Alexandria database", "space_group": "P4/mmm", "cell": {"a": 4.177, "c": 8.8}, "sites": [["Ca", "1a", 0, 0, 0], ["Y", "1b", 0, 0, 0.5], ["Pd", "1c", 0.5, 0.5, 0], ["Pd", "4i", 0, 0.5, 0.241], ["P", "2h", 0.5, 0.5, 0.3733]]}}, "notes_on_the_results": {"notes": ["Through its 8 P, Y shares faces with 4 Y, and edges with 4 Y. That count leaves out Ca and Pd.", "The formation energy is relative to fcc Ca, hcp Y (ferromagnetic in r²SCAN, unlike the real metal; the moments lower that metal by about 40 meV per Y atom), fcc Pd (ferromagnetic in r²SCAN, unlike the real metal; the moments lower that metal by about 10 meV per Pd atom) and black P (measured enthalpies usually start from red P or else from white P, which lies higher).", "No lower state came from starting with parallel spins."]}, "run_times": {"relaxation_and_ground_state": ["The learned potential PET-MAD, first guess at the structure, which DFT may not use (9 atoms): 16 s on 4 vCPUs (AMD EPYC).", "r²SCAN single point, 5 runs (9 atoms): from 8 s (216 k-points, light settings) to 13 s (216 k-points, spin-polarised, light settings) on 4 vCPUs (AMD EPYC), summing to 56 s.", "r²SCAN relaxation (9 atoms, 294 k-points, 5 steps): 17 s on 4 vCPUs (AMD EPYC).", "r²SCAN single point with band energies (9 atoms, 294 k-points, bands at 148 k-points): 11 s on 16 vCPUs (AMD EPYC).", "Together these used 8.9 vCPU-minutes."]}}